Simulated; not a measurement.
{"formula": "TaI2Cl2", "space_group": "Immm", "property": "spin–orbit splittings at the band edges", "method": {"name": "r²SCAN with spin–orbit coupling", "program": "dft", "known_error": "In our tests on 11 semiconductors with no atom heavier than tellurium, r²SCAN's split-off energies were typically 5% under the measured ones (in Carrier and Wei, arXiv:cond-mat/0403409), while its gaps are usually too narrow, and its spin splittings have had only one test against measurement (Sakano et al., arXiv:1205.3005)."}, "notes": ["The bands, and so the gap, were made self-consistent with spin–orbit coupling, with no atom moved.", "The crystal has an inversion, which with time reversal keeps every level twofold, so no band's spins are split.", "Coordinates of k are in the reciprocal axes of the conventional cell.", "The remaining notes are on the crystal's structure and ground state.", "The gap of a halide in r²SCAN+rVV10 is typically 25 to 35% too narrow, by our tests."], "values": {"r²SCAN_gap_without_the_coupling_eV": 1.35, "r²SCAN_gap_with_the_coupling_eV": 1.3, "valence_top_at": "near k = (0, 0.25, 0)", "conduction_bottom_at": "Γ", "valence_spin_splitting_meV": 0, "valence_spin_splitting_coefficient_α_eV_Å": 0, "conduction_spin_splitting_meV": 0, "conduction_spin_splitting_coefficient_α_eV_Å": 0}, "structure": {"cell": {"a": 7.503, "b": 8.182, "c": 9.816}, "sites": [["Ta", "4e", 0.208, 0, 0], ["I", "4i", 0, 0, 0.231], ["I", "4j", 0.5, 0, 0.1936], ["Cl", "8n", 0.23, 0.2826, 0]], "relaxed_in": "r²SCAN+rVV10", "starting_structure": "a calculated one from the Materials Project"}, "ground_state": {"method": "r²SCAN+rVV10", "program": "dft", "energy_above_hull_meV_per_atom": 0, "magnetic_order": "none"}, "notes_on_the_results": {"notes": ["Without the coupling, neither edge is a threefold level that lies clear of the other bands, so no split-off energy is given."]}, "run_times": {"this_property": ["r²SCAN single point, 2 runs (10 atoms): 8 s (3×3×3 k-mesh) and 13 s (5×5×5 k-mesh) on 4 vCPUs (AMD EPYC).", "r²SCAN single point with band energies, 2 runs (10 atoms, 3×3×3 k-mesh): 11 s (bands at 24 k-points) and 18 s (bands at 55 k-points) on 4 vCPUs (AMD EPYC).", "r²SCAN+SOC single point with band energies (10 atoms, 3×3×3 k-mesh, with a search for the band edges over many further k-points): 10 s on 16 vCPUs (AMD EPYC).", "Together these used 6.0 vCPU-minutes."]}}